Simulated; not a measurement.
{"formula": "C22H28Ag2N4O10S2", "space_group": "P-1", "property": "relaxed structure and formation energy", "method": {"name": "r²SCAN+rVV10", "program": "dft", "known_error": "On molecular and organic crystals with hydrogen in our tests, none with a Hubbard U, it put 14 formation energies 0.1 eV per atom below their measured enthalpies, and made volumes 5% too small, on average. Its competing phases and elements may have used one too. Put on one zero, their energies agreed within 0.13 meV per atom in nine of ten, but about one magnetic run in fifty ended in another state."}, "notes": ["DFT took every step of the relaxation. No distortion of lower symmetry was looked for, except any that an order of spins or orbitals brings, so the crystal may be unstable against one.", "The hull is built from a list of measured and predicted phases of these elements, in the same method. Most of those were relaxed by a learned potential and then loosely by DFT, which in a few left the potential's cell as it was.", "In our tests the cohesive energies of 22 transition metals missed by 0.4 eV per atom on average, and a compound carries its elements' errors in proportion.", "The formation energy leaves out zero-point energy, which matters with so much hydrogen.", "An organic compound can lie far above the hull and still keep, since its bonds change only over high barriers.", "The groups are judged by their atoms' distances, and leave out bonds to metals.", "A label such as C1 counts that element's sites, in the structure's order.", "The formation energy is relative to fcc Ag, graphite, O₂ molecules, N₂ molecules, H₂ molecules and orthorhombic S₈.", "Our list of phases has no other structure of this formula, so none was compared.", "r²SCAN+rVV10 puts Cu's and Ag's filled d levels too high, so such a compound's gap is typically 0.6 to 1.1 eV too narrow, and can close."], "caution": "Some of these results are doubtful; see the notes after them.", "structure": {"cell": {"a": 7.783, "b": 9.158, "c": 10.263, "alpha": 71.81, "beta": 76.46, "gamma": 72.95}, "sites": [["Ag", "2i", 0.1955, 0.4666, 0.0592], ["C", "2i", 0.0292, 0.3392, 0.3613], ["C", "2i", 0.0908, 0.6642, 0.5154], ["C", "2i", 0.0995, 0.9901, 0.0024], ["C", "2i", 0.1085, 0.4013, 0.7322], ["C", "2i", 0.2261, 0.5285, 0.4997], ["C", "2i", 0.2332, 0.3946, 0.6127], ["C", "2i", 0.3555, 0.5265, 0.3695], ["C", "2i", 0.3678, 0.6663, 0.2661], ["C", "2i", 0.4065, 0.6086, 0.7789], ["C", "2i", 0.4719, 0.3862, 0.3438], ["C", "2i", 0.4922, 0.6621, 0.146], ["O", "2i", 0.0075, 0.2554, 0.0711], ["O", "2i", 0.0571, 0.0099, 0.2563], ["O", "2i", 0.265, 0.9921, 0.5626], ["O", "2i", 0.3153, 0.0922, 0.0937], ["O", "2i", 0.4848, 0.9555, 0.3259], ["N", "2i", 0.0219, 0.4686, 0.2538], ["N", "2i", 0.3949, 0.4731, 0.877], ["H", "2i", 0.0745, 0.7729, 0.4332], ["H", "2i", 0.1353, 0.235, 0.3488], ["H", "2i", 0.1123, 0.3005, 0.8223], ["H", "2i", 0.1736, 0.0359, 0.9], ["H", "2i", 0.1666, 0.8661, 0.0421], ["H", "2i", 0.1523, 0.9781, 0.6249], ["H", "2i", 0.2848, 0.78, 0.2788], ["H", "2i", 0.3444, 1.0052, 0.6176], ["H", "2i", 0.312, 0.7153, 0.7995], ["H", "2i", 0.3352, 0.285, 0.6117], ["H", "2i", 0.3855, -0.0323, 0.4039], ["H", "2i", 0.4298, 0.0061, 0.2417], ["H", "2i", 0.4718, 0.2719, 0.4173], ["H", "2i", 0.4923, 0.2302, 0.9336], ["S", "2i", 0.1215, 0.0956, 0.1152]], "relaxed_in": "r²SCAN+rVV10", "before_relaxation": {"source": "a measured one from the Crystallography Open Database", "space_group": "P-1", "cell": {"a": 8.117, "b": 9.286, "c": 10.297, "alpha": 71.59, "beta": 75.39, "gamma": 71.29}, "sites": [["Ag", "2i", 0.1899, 0.4603, 0.0688], ["C", "2i", 0.0233, 0.3375, 0.3718], ["C", "2i", 0.0945, 0.666, 0.5048], ["C", "2i", 0.0958, 0.9926, 0.0002], ["C", "2i", 0.1189, 0.4077, 0.7217], ["C", "2i", 0.231, 0.5335, 0.4893], ["C", "2i", 0.2415, 0.4018, 0.602], ["C", "2i", 0.3602, 0.5328, 0.3584], ["C", "2i", 0.3739, 0.6722, 0.2584], ["C", "2i", 0.404, 0.5995, 0.792], ["C", "2i", 0.475, 0.3942, 0.3298], ["C", "2i", 0.4976, 0.6688, 0.1391], ["O", "2i", 0.009, 0.2588, 0.0616], ["O", "2i", 0.0469, 0.021, 0.2499], ["O", "2i", 0.2714, 0.9898, 0.5694], ["O", "2i", 0.3014, 0.0882, 0.0903], ["O", "2i", 0.4805, 0.9704, 0.3194], ["N", "2i", 0.0133, 0.4645, 0.2636], ["N", "2i", 0.3902, 0.465, 0.8871], ["H", "2i", 0.0824, 0.7569, 0.4324], ["H", "2i", 0.1137, 0.2475, 0.3636], ["H", "2i", 0.1283, 0.3185, 0.796], ["H", "2i", 0.1525, 0.0321, 0.9064], ["H", "2i", 0.1563, 0.8825, 0.032], ["H", "2i", 0.1684, 0.9621, 0.6248], ["H", "2i", 0.2993, 0.7677, 0.2722], ["H", "2i", 0.3181, 0.9936, 0.62], ["H", "2i", 0.3284, 0.6934, 0.8087], ["H", "2i", 0.3309, 0.3103, 0.5967], ["H", "2i", 0.4015, 0.0034, 0.3645], ["H", "2i", 0.4214, 0.014, 0.2454], ["H", "2i", 0.4703, 0.2978, 0.3926], ["H", "2i", 0.4962, 0.2366, 0.9262], ["S", "2i", 0.1144, 0.0988, 0.1096]]}}, "values": {"formation_energy_eV_per_atom": -0.354, "energy_above_hull_meV_per_atom": 196, "cohesive_energy_eV_per_atom": 4.69, "band_gap_eV": 2.12, "gap_is_direct": false, "least_direct_gap_eV": 2.16, "density_g_per_cm3": 2.0, "volume_Å3_per_atom": 9.65, "magnetic_order": "none", "covalent_groups_of_non_metals_per_formula_unit": {"C10H8N2": 2, "C2H4O6S2": 1, "H2O": 4}, "dimensions_of_bonding": 1, "is_polar": false, "nearest_neighbours_Å": {"O–H": 0.97, "C–H": 1.08, "C–N": 1.34, "C–C": 1.38, "O–S": 1.46, "Ag–N": 2.13}, "neighbours": {"Ag": "2 N at 2.13 and 2.14 Å (172° apart) and 2 O at 2.70 and 2.71 Å [AgN₂O₂, with angles of 80 to 172°; 1 more O at 3.21 Å]", "C1, C4, C9 and C11": "1 H at 1.08 Å, 1 N at 1.34 Å and 1 C at 1.38 Å (N–C–C 123°)", "C2, C6, C8 and C10": "1 H at 1.08 Å and 2 C at 1.38 to 1.40 Å (C–C–C 119 to 120°)", "C3": "2 H at 1.09 Å (109° apart), 1 C at 1.52 Å and 1 S at 1.79 Å (C–C–S 110°)", "C5 and C7": "3 C at 1.40 to 1.47 Å", "O1": "1 S at 1.47 Å and 2 Ag at 2.70 and 2.71 Å", "O2 and O4": "1 S at 1.46 Å", "O3 and O5": "2 H at 0.97 to 0.98 Å (106 to 107° apart)", "N1 and N2": "2 C at 1.34 Å (118° apart) and 1 Ag at 2.13 to 2.14 Å", "H1, H2, H3, H4, H5, H7, H9, H10, H13 and H14": "1 C at 1.08 to 1.09 Å", "H6 and H12": "1 O at 0.97 to 0.98 Å, facing 1 O at 1.79 Å (O–H···O 169 to 176°)", "H8 and H11": "1 O at 0.98 Å, facing 1 O at 1.72 to 1.73 Å (O–H···O 162 to 166°)", "S": "3 O (2 at 1.46 and 1 at 1.47 Å) and 1 C at 1.79 Å"}, "shortest_distances_of_other_pairs_Å": {"Ag–Ag": 3.36}, "lowest_mixture_of_other_formulas": [{"formula": "(NH4)2CO3·H2O", "space_group": "Pnma", "share_of_atoms": 0.333, "formation_energy_eV_per_atom": -0.855, "structure_is_from": "OQMD"}, {"formula": "C", "share_of_atoms": 0.304}, {"formula": "H2O", "space_group": "R-3", "share_of_atoms": 0.206, "formation_energy_eV_per_atom": -1.067, "structure_is_from": "the Materials Project"}, {"formula": "(NH4)2S", "space_group": "Fm-3m", "share_of_atoms": 0.094, "formation_energy_eV_per_atom": -0.377, "structure_is_from": "OQMD"}, {"formula": "Ag2S", "space_group": "P2_1/c", "share_of_atoms": 0.044, "formation_energy_eV_per_atom": -0.107, "structure_is_from": "the Materials Project"}, {"formula": "(NH4)2S5", "space_group": "P2_1/c", "share_of_atoms": 0.018, "formation_energy_eV_per_atom": -0.3, "structure_is_from": "the Materials Project"}], "energy_above_that_mixture_meV_per_atom": 196}, "measured": ["The calculation began from the structure of COD 4000952 (Fei et al., Chemistry of Materials, 2010, doi:10.1021/cm9032308)."], "notes_on_the_results": {"notes": ["Through its 2 O and 2 N, Ag shares an edge with 1 Ag, and corners with 2 S. Through its 3 O, S shares corners with 2 Ag. That count leaves out C.", "The strongest bonds, judged by their lengths, form chains and separate C₂H₄O₆S₂ and H₂O groups, and the shortest contact between those is O–H at 1.72 Å. That joins two of one kind of part, and not parts of different kinds. Between atoms other than H it is O–O at 2.68 Å.", "Started from a learned potential's guess instead, DFT ends with 66 of the 68 atoms over 0.15 Å from the places that are given, by up to 0.96 Å for O, in a cell that is strained by up to 18%. That is 20 meV lower for all 68 atoms together, though on another k-mesh.", "No moments survive from a start with parallel spins.", "The band gap is indirect, from the zone-boundary point k = (0, 0.5, 0.5) to the zone-boundary point k = (0, 0.5, 0). The least direct gap lies at the zone-boundary point k = (0, 0.5, 0). Here k is in the reciprocal axes of the conventional cell."]}, "run_times": {"relaxation_and_ground_state": ["The learned potential PET-MAD, first guess at the structure, which DFT may not use (68 atoms): 53 s on 4 vCPUs (Intel Xeon).", "r²SCAN+rVV10 single point, 2 runs (68 atoms, 18 k-points, spin-polarised): 20 to 22 s each on 16 vCPUs (AMD EPYC).", "r²SCAN+rVV10 relaxation, 7 runs (68 atoms): from 15 s (18 k-points, 2 steps) to 69 s (18 k-points, 17 steps) on 16 vCPUs (AMD EPYC), summing to 4.9 min.", "r²SCAN+rVV10 single point with band energies, 2 runs (68 atoms, 18 k-points): 20 s (bands at 22 k-points) and 32 s (bands at 77 k-points) on 16 vCPUs (AMD EPYC).", "Together these used 1.8 vCPU-hours."]}}